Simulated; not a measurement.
{"formula": "KCaBe2(BO3)2F", "space_group": "P-31c", "property": "band gap", "method": {"name": "HSE06, without phonons or spin–orbit coupling, but for the values that name the coupling", "program": "dft"}, "structure": {"cell": {"a": 4.709, "c": 14.563}, "sites": [["K", "2a", 0, 0, 0.25], ["Ca", "2b", 0, 0, 0], ["Be", "4f", "1/3", "2/3", 0.1332], ["B", "4f", "1/3", "2/3", 0.6055], ["O", "12i", 0.0223, 0.3984, 0.6044], ["F", "2c", "1/3", "2/3", 0.25]], "relaxed_in": "r²SCAN", "starting_structure": "a measured one from the Crystallography Open Database"}, "values": {"band_gap_eV": 7.13, "gap_type": "indirect", "valence_top_at": "M", "conduction_bottom_at": "Γ", "least_direct_gap_eV": 7.26, "least_direct_gap_at": "Γ", "band_gap_with_spin_orbit_eV": 7.13}, "ground_state": {"method": "r²SCAN", "program": "dft", "energy_above_hull_meV_per_atom": 0, "band_gap_eV": 5.88, "magnetic_order": "none"}, "notes_on_the_results": {"notes": ["Spin–orbit coupling doesn't change the gap in r²SCAN on this structure, and so is taken not to change HSE06's."], "on_the_method": {"known_error": "In our tests on 19 crystals other than halides to which it gave over 6 eV, HSE06 missed the measured gap, mostly an edge of absorption, by 0.65 eV on average, and was usually too narrow."}}, "run_times": {"this_property": ["HSE06 single point (26 atoms, 32 k-points): 21 s on 16 vCPUs (AMD EPYC).", "r²SCAN+SOC single point with band energies (26 atoms, 48 k-points, with a search for the band edges over many further k-points): 18 s on 16 vCPUs (AMD EPYC).", "Together these used 10 vCPU-minutes.", "Of these, the runs added for a study of the band edges with spin–orbit coupling (methods run: r²SCAN+SOC) used 4.8 vCPU-minutes.", "A calculation may also rest on runs that weren't added for it."]}}